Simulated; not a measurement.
{"formula": "CuCrO2", "space_group": "P6_3/mmc", "property": "band gap", "method": {"name": "HSE06, without phonons or spin–orbit coupling", "program": "dft", "known_error": "In our tests on 44 magnetic insulators of 3d metals, HSE06 missed the measured gap, mostly an edge of absorption, by 0.7 eV on average, and was usually too wide."}, "notes": ["Whether the gap is direct is judged in the zone of the magnetic cell, which is 4 times as large as the crystal's primitive cell and folds its bands.", "Excitations within a partly filled d shell can absorb light far below this gap.", "The remaining notes are on the crystal's structure and ground state.", "r²SCAN+U can choose the wrong magnetic order, or give one to a crystal that really has none."], "caution": "The crystal's structure or ground state is in some doubt; see the notes after the results.", "values": {"band_gap_eV": 3.36, "gap_type": "indirect", "least_direct_gap_eV": 3.48, "sizes_of_the_largest_moments_within_atomic_spheres_μB": {"Cr": 2.47}}, "measured": ["Measured on CuCrO2 (R-3m): band gap 3.2 eV.", "Measured on CuCrO2 (R-3m): ordered moment 2.8 μB (for Cr, give or take 0.2, the largest moment of an elliptical helix, at 5 K, by neutron diffraction, on a single crystal).", "Measured on CuCrO2 (R-3m): smallest direct gap 3.24 eV (powder, 295 K, diffuse reflectance)."], "structure": {"cell": {"a": 2.972, "c": 11.398}, "sites": [["Cu", "2c", "1/3", "2/3", 0.25], ["Cr", "2a", 0, 0, 0], ["O", "4f", "1/3", "2/3", 0.0888]], "relaxed_in": "r²SCAN+U (U = 1 eV on Cr)", "starting_structure": "a measured one from the Crystallography Open Database"}, "ground_state": {"method": "r²SCAN+U", "program": "dft", "energy_above_hull_meV_per_atom": 0, "band_gap_eV": 2.14, "magnetic_order": "antiferromagnetic"}, "notes_on_the_results": {"notes": ["The remaining notes are on the crystal's structure and ground state.", "In its magnetic order, a distortion strains the crystal by up to 0.3% and shifts atoms by up to 0.02 Å, which is averaged out in the structure that is given."]}, "run_times": {"this_property": ["HSE06 single point with band energies (32 atoms, 24 k-points, bands at 5 k-points, spin-polarised): 1.9 min on 16 vCPUs (AMD EPYC)."]}}